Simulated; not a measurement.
{"formula": "CsCrO3(OH)", "space_group": "P2_1/c", "property": "refractive index and optical absorption", "method": {"name": "r²SCAN by independent particles, moved to HSE06's gap, without excitons, local fields, phonons or spin–orbit coupling", "program": "dft", "known_error": "In our tests on 54 crystals with direct gaps over 1.2 eV, it missed the refractive index measured below the gap by 3% on average, while Abbe numbers were about a quarter too high, and absorption near the edge was often only half the measured."}, "notes": ["The chromate ion also absorbs light below this gap, by an excitation within the ion, so the gap is no edge of absorption. The onsets and the Abbe number are then too high, and the index too low.", "The onsets share the error of HSE06's gap. We have no test on chromates, and in our tests on 35 oxides of other early transition metals with wide gaps, HSE06 lay 1.0 eV above the measured edge of absorption on average.", "The remaining notes are on the crystal's structure and ground state.", "In a chromate or an alkali metal's vanadate, the gap in r²SCAN can be too wide, as four were by 15 to 23% in our tests."], "values": {"refractive_index_at_long_wavelengths": 1.81, "electronic_permittivity": 3.28, "refractive_index_at_589_nm": 1.86, "refractive_index_at_589_nm_by_polarisation": {"at 28° from c": 1.79, "at 48° from a": 1.89, "along b": 1.9}, "birefringence_at_long_wavelengths": 0.102, "birefringence_at_589_nm": 0.115, "abbe_number": 22, "onset_of_direct_absorption_at_1_per_μm_eV": 4.42, "onset_above_band_gap_eV": 0.04, "onset_of_direct_absorption_at_10_per_μm_eV": 4.6, "direct_absorption_at_589_nm_per_μm": 0, "efficiency_of_an_ideal_solar_cell_0.5_μm_thick_by_direct_absorption_percent": 0.0}, "structure": {"cell": {"a": 7.811, "b": 8.449, "c": 7.838, "beta": 110.7}, "sites": [["Cs", "4e", 0.2112, 0.1364, 0.2061], ["Cr", "4e", 0.2671, 0.631, 0.2454], ["O", "4e", 0.1155, 0.7372, 0.6503], ["O", "4e", 0.1768, 0.0112, 0.8198], ["O", "4e", 0.3532, 0.5513, 0.0842], ["O", "4e", 0.4348, 0.7116, 0.41], ["H", "4e", 0.3838, 0.6372, 1.012]], "relaxed_in": "r²SCAN", "starting_structure": "a calculated one from the Open Quantum Materials Database"}, "ground_state": {"method": "r²SCAN", "program": "dft", "energy_above_hull_meV_per_atom": 22, "magnetic_order": "none"}, "notes_on_the_results": {"notes": ["Every transition is moved up by 1.24 eV, which makes the least direct gap 4.42 eV, as in HSE06. The band gap in HSE06 is 4.38 eV, and without phonons nothing is absorbed between the two.", "The transition across r²SCAN's least direct gap, at Γ, is weak: its Kane energy 2|p|²/m is 0.19 eV, as a mean over polarisations. That is summed over the 2 transitions within about 0.03 eV of the lowest. The first transition at that point whose mean Kane energy is 1 eV or more lies 1.06 eV higher.", "Some polarisation reaches 1 per μm at 4.42 eV, and at 4.54 eV all of them do, a spread of 0.12 eV. The first polarisation lies at 47° from c and the last at 28° from a, 89° apart.", "Up to 11 eV, the mean ε₂, smoothed by 0.1 eV, has 6 peaks, of which the lowest in energy and the most prominent are 3.9 at 4.9 eV, 3.1 at 6.8 eV, 4.3 at 8.0 eV and 2.5 at 10.0 eV."]}, "run_times": {"this_property": ["HSE06 single point with band energies (28 atoms, 20 k-points, bands at 7 k-points): 28 s on 16 vCPUs (AMD EPYC).", "r²SCAN single point with independent-particle optics (28 atoms, 40 k-points, 213 bands, k·p interpolation between the k-points): 2.5 min on 16 vCPUs (Intel Xeon).", "r²SCAN single point with independent-particle optics (28 atoms, 40 k-points, 1 k-point for the optics, 68 empty bands): 20 s on 16 vCPUs (Intel Xeon).", "Together these used 54 vCPU-minutes."]}}